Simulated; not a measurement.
{"formula": "Sc3Hg4Cd", "space_group": "R-3m", "property": "electric field gradients and quadrupole couplings", "method": {"name": "r²SCAN", "program": "dft", "known_error": "These runs use's own PAW data, which differ from the ground state's."}, "notes": ["The gradients are for atoms at rest. Vzz is the tensor's principal value of largest size. A coupling is the size of eQVzz/h, for the isotope's tabulated quadrupole moment Q (Stone, IAEA, INDC(NDS)-0833, 2021). A site's number counts its element's sites in the structure's order.", "Spin–orbit coupling is left out, which can move the gradients at and beside Hg. In our tests it moved some heavy elements' by next to nothing, and Bi's in Bi₂Se₃ by over half."], "caution": "Some of these results are doubtful; see the notes after them.", "values": {"sites": {"Sc1": {"Vzz_1e21_V_per_m2": -0.52, "asymmetry": 0.0, "isotope": "45Sc", "quadrupole_coupling_size_MHz": 2.77, "highest_NQR_line_MHz": 0.594}, "Sc2": {"Vzz_1e21_V_per_m2": -0.09, "asymmetry": 0.0, "isotope": "45Sc", "quadrupole_coupling_size_MHz": 0.5, "highest_NQR_line_MHz": 0.107}, "Hg1": {"Vzz_1e21_V_per_m2": -8.59, "asymmetry": 0.0, "Vzz_axis": "along c (towards a neighbouring Sc)", "isotope": "201Hg", "quadrupole_coupling_size_MHz": 80.4, "highest_NQR_line_MHz": 40.2}, "Hg2": {"Vzz_1e21_V_per_m2": 8.78, "asymmetry": 0.0, "Vzz_axis": "along c (along its bonds to Cd and Sc)", "isotope": "201Hg", "quadrupole_coupling_size_MHz": 82.2, "highest_NQR_line_MHz": 41.1}, "Cd": {"Vzz_1e21_V_per_m2": 5.81, "asymmetry": 0.0}}}, "structure": {"cell": {"a": 4.902, "c": 24.487}, "sites": [["Sc", "3a", 0, 0, 0], ["Sc", "6c", 0, 0, 0.2444], ["Hg", "6c", 0, 0, 0.1212], ["Hg", "6c", 0, 0, 0.3687], ["Cd", "3b", 0, 0, 0.5]], "relaxed_in": "r²SCAN", "starting_structure": "a guess, made by putting other elements into another crystal's structure, and relaxing or resizing it with learned potentials"}, "ground_state": {"method": "r²SCAN", "program": "dft", "energy_above_hull_meV_per_atom": 0, "magnetic_order": "none"}, "notes_on_the_results": {"notes": ["At Sc1, Sc2 and Cd, a coarser mesh of k-points may change the gradient by up to a quarter, or by 0.04 × 10²¹ V/m² where it is small.", "We haven't compared a gradient at Hg1 and Hg2 with measurement, so the known error doesn't cover it."]}, "run_times": {"this_property": ["r²SCAN single point with electric field gradients (8 atoms, 2,704 k-points): 1.9 min on 4 vCPUs (Intel Xeon).", "r²SCAN single point with electric field gradients on a coarser k-mesh as a check (8 atoms, 1,323 k-points): 42 s on 4 vCPUs (Intel Xeon).", "Together these used 10 vCPU-minutes."]}}